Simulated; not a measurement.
{"formula": "B2AsP", "space_group": "P-4m2", "property": "point defect", "of": {"defect": "interstitial As"}, "method": {"name": "r²SCAN supercell at one k-point, searched from several starting structures in PBEsol, corrected for its size, and set against HSE06's band edges", "program": "VASP 6.6.1, with our DFT code for the band edges and the permittivity, and pydefect 0.10.1 for the correction"}, "notes": ["Charges from +1 to −3 were calculated, in a supercell of 68 atoms whose images lie 9.9 Å apart. There, at one mean-value k-point, away from Γ, VASP relaxed 22 defect structures with PBEsol, and then, with r²SCAN, the best at each charge that the defect held. A relaxation stops, often at its first step in the second functional, once it is predicted to gain under 4 meV more in the first or 8 meV in the second, and that gain is counted. One that runs out of steps may have up to 50 meV left. The size correction (after Kumagai and Oba) uses a static permittivity of 9.1 to 9.2 by axis.", "The remaining notes are on the crystal's structure and ground state.", "The gap in r²SCAN is typically 20 to 30% too narrow, by our tests."], "caution": "Some of these results are doubtful; see the notes after them.", "values": {"host_band_gap_eV": 1.8, "stable_charges": [1, 0, -1], "transition_levels": [{"charges": "+1/0", "above_valence_band_eV": 0.25, "below_conduction_band_eV": 1.55}, {"charges": "0/-1", "above_valence_band_eV": 1.04, "below_conduction_band_eV": 0.76}], "formation_energy_with_fermi_level_at_valence_band_top_eV": {"+1": 7.57, "0": 7.82, "-1": 8.86}, "formation_energy_with_fermi_level_in_mid_gap_eV": 7.82, "growth_for_these_energies": {"favours_the_defect": "most", "chemical_potentials_from_elements_at_0_K_eV": {"As": 0.0}, "in_equilibrium_with": ["the phases into which the crystal would decompose, in its place", "elemental As"]}, "unpaired_electrons": {"+1": 0, "0": 1, "-1": 0}, "capture_of_a_carrier": {"charge_before": -1, "captures": "hole", "zero_phonon_line_eV": 1.04, "relaxation_energy_eV": 0.29, "mean_phonon_energy_meV": 35, "huang_rhys_factor": null, "classical_barrier_to_nonradiative_capture_eV": 0.48, "emission_peak_if_radiative_eV": 0.75, "emission_width_at_300_K_eV": 0.31}}, "structure": {"cell": {"a": 3.293, "c": 4.661}, "sites": [["B", "2g", 0, 0.5, 0.2624], ["As", "1a", 0, 0, 0], ["P", "1c", 0.5, 0.5, 0.5]], "relaxed_in": "r²SCAN", "starting_structure": "a calculated one from the Alexandria database"}, "ground_state": {"method": "r²SCAN", "program": "our DFT code", "energy_above_hull_meV_per_atom": 29, "magnetic_order": "none"}, "notes_on_the_results": {"notes": ["Aligned by the mean electrostatic potential, HSE06's valence-band top lies 0.34 eV below r²SCAN's, and its conduction-band bottom 0.16 eV above r²SCAN's, whose gap is 1.31 eV with the supercell's settings. Unless it is said below, a deep level stays put while those edges move, so its depth changes by that edge's shift.", "At a charge of −1, it has 2 B at 1.95 to 1.99 Å and 1 P at 2.06 Å, and one P atom has moved 1.1 Å away from it. At a charge of 0, with one unpaired electron and 51% of the atoms' spin on one As, it has 2 B at 1.94 to 1.98 Å and 1 P at 2.04 Å, and one P atom has moved 1.2 Å away from it. At a charge of +1, it has 2 B at 1.93 to 1.97 Å and 1 P at 2.03 Å, and one P atom has moved 1.2 Å away from it.", "These energies put the crystal 29 meV per atom above its competing phases of other formulas, which is within the functional's error, so it is taken as level with them, which narrows the chemical potentials' range or fixes them.", "At a charge of −1 the defect can capture a hole from the valence-band top, which frees 1.04 eV. The atoms then move, by 5.4 amu^½ Å in mass-weighted distance, and give 0.29 eV to phonons, so the emission peaks at 0.75 eV. By the forces that set off that motion, the phonons' mean energy is 35 meV, and so the Huang–Rhys factor is 8.2. That makes the band 0.24 eV wide at half its height in the cold, and 0.31 eV at 300 K. The two states' parabolas cross 0.48 eV up, which is the classical barrier to capture without light. Any error in HSE06's gap passes into these energies. Stiff modes rule the phonons' mean energy, and far softer ones the atoms' motion, so that Huang–Rhys factor can't be trusted. In our tests in GaN, this method's emission peaks were 0.15 to 0.9 eV too low.", "The level (+1/0) lies inside r²SCAN's own valence band, and would leave the gap if it moved with that edge to HSE06's. Each charge's spin was chosen at a k-point that splits degenerate levels, and in PBEsol unless another came close there, so a higher one may be the true one. Only its likeliest places were calculated, so a lower one may have been missed. Only the nearest neighbours are listed, so longer bonds may be left out."], "on_the_method": {"known_error": "This sort of defect wasn't checked systematically, but donors' levels deeper than 0.1 eV were 0.4 eV from measured ones on average, and anion vacancies' 0.6 eV; formation energies were 0.5 eV off for Schottky and Frenkel pairs, nearly all in halides, and a like calculation of neutral oxygen vacancies was 0.8 eV off."}}, "run_times": {"this_property": ["Our DFT code, r²SCAN single point (4 atoms, 245 k-points): 5 s on 4 vCPUs (Intel Xeon).", "Our DFT code, HSE06 single point with band energies (4 atoms, 256 k-points, bands at 3 k-points): 16 s on 16 vCPUs (Intel Xeon).", "Our DFT code, r²SCAN single point with band energies (4 atoms, 567 k-points, bands at 4 k-points): 7 s on 4 vCPUs (Intel Xeon).", "Our DFT code, r²SCAN DFPT Γ-point phonons, permittivity and Born charges with their ground state (4 atoms, 490 k-points, 1,690-point k-mesh for the density and further k-points of its own for the field's response): 53 s on 4 vCPUs (AMD EPYC).", "pydefect, finite-size charge corrections, 26 runs: 2 to 3 s each on 4 vCPUs (AMD EPYC), summing to 73 s.", "Its runs, timed or not, include those on the perfect crystal, and any on an element, but not those behind its hull of competing phases."]}}